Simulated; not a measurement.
{"formula": "VCoRuPt", "space_group": "Pmmm", "property": "magnetic moments under pressure", "method": {"name": "r²SCAN, from cells of slightly less and more volume with the shape and atoms relaxed, at 0 K", "program": "dft", "known_error": "In our tests of r²SCAN on three strongly magnetic metals, the net moment's fall with pressure was within 12% of the measured one in two of them, but three times too small in YFe₂, and in 29 crystals whose d ln m/d ln V was 1 or more, another meta-GGA found no magnetic order in half, and typically differed by a factor of two in the rest."}, "notes": ["The values leave out spin–orbit coupling.", "The remaining notes are on the crystal's structure and ground state.", "r²SCAN puts the magnetic metals Cr, Fe and Co too low in energy beside many of their compounds, so one that has been made can seem unstable, most of all where that element is among its competing phases.", "The magnetic orders were compared without spin–orbit coupling, which is strong on Ru, and can change which is lowest.", "r²SCAN can give a metal moments that are too large, or that the real one lacks, and can choose the wrong order."], "structure": {"cell": {"a": 3.621, "b": 3.811, "c": 3.861}, "sites": [["V", "1a", 0, 0, 0], ["Co", "1g", 0, 0.5, 0.5], ["Ru", "1f", 0.5, 0.5, 0], ["Pt", "1d", 0.5, 0, 0.5]], "relaxed_in": "r²SCAN", "starting_structure": "a calculated one from the Alexandria database"}, "values": {"log_moment_slope_with_log_volume": 3.09, "hydrostatic_bulk_modulus_GPa": 216}, "ground_state": {"method": "r²SCAN", "program": "dft", "energy_above_hull_meV_per_atom": 33, "magnetic_order": "ferrimagnetic"}, "notes_on_the_results": {"notes": ["With 2% less and more volume (steps of 0.02 in ln V), and the shape and atoms relaxed, in the same magnetic order, the pressure changes by +4.56 and −4.10 GPa, which is a bulk modulus of 216 GPa. Each 1% of volume changes a by 0.34%, b by 0.35% and c by 0.31%.", "The integral of the spin density's size, which is 1.11 μB per atom, changes by −6.24% when squeezed and by +6.13% when stretched, so d ln m/d ln V is 3.09. The net moment changes by −0.035 and +0.029 μB per formula unit."]}, "run_times": {"this_property": ["r²SCAN relaxation in a fixed cell, 6 runs (4 atoms, 3,744 k-points, spin-polarised, 1 step): 16 to 28 s each on 16 vCPUs (Intel Xeon), summing to 2.1 min."]}}